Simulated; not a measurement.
{"formula": "Fr2SiAs2", "space_group": "Ibam", "property": "electric field gradients and quadrupole couplings", "method": {"name": "r²SCAN+rVV10", "program": "dft", "known_error": "In our tests on 74 crystals, 83 quadrupole couplings of various elements lay typically 10% from the measured ones, and within 25% four times in five, though small ones can be far off."}, "notes": ["The gradients are for atoms at rest. Vzz is the tensor's principal value of largest size. A coupling is the size of eQVzz/h, for the isotope's tabulated quadrupole moment Q (Stone, IAEA, INDC(NDS)-0833, 2021).", "We haven't compared a gradient at Fr with measurement, so the known error doesn't cover it.", "The values leave out spin–orbit coupling.", "The remaining notes are on the crystal's structure and ground state.", "Nearly all the compounds of Fr from which the hull is built are copies of like elements' compounds, so a missing competing phase is likelier than usual.", "The gap in r²SCAN+rVV10 is typically 20 to 30% too narrow, by our tests."], "caution": "Some of these results are doubtful; see the notes after them.", "values": {"sites": {"Fr": {"Vzz_1e21_V_per_m2": -14.5, "asymmetry": 0.8}, "Si": {"Vzz_1e21_V_per_m2": -0.35, "asymmetry": 0.83}, "As": {"Vzz_1e21_V_per_m2": -16.4, "asymmetry": 0.97, "Vzz_axis": "at 88° to its shortest bond (to Si)", "isotope": "75As", "quadrupole_coupling_size_MHz": 123, "highest_NQR_line_MHz": 70.5}}}, "structure": {"cell": {"a": 7.677, "b": 14.735, "c": 6.452}, "sites": [["Fr", "8j", 0.1652, 0.3513, 0], ["Si", "4a", 0, 0, 0.25], ["As", "8j", 0.1545, 0.0886, 0]], "relaxed_in": "r²SCAN+rVV10", "starting_structure": "a guess, made by putting other elements into another crystal's structure, with its cell estimated from like compounds, by learned potentials and a fit to DFT's volumes"}, "ground_state": {"method": "r²SCAN+rVV10", "program": "dft", "energy_above_hull_meV_per_atom": 0, "magnetic_order": "none"}, "notes_on_the_results": {"notes": ["By Löwdin's projections, As's p orbital along the axis of Vzz holds 1.67 electrons, and the two across it 1.22 each on average. These counts move charge from anions to cations, so they compare only between sites with like neighbours, and to about 0.03 electron. In our tests such counts followed large changes of a gradient, but not always those of about 10%.", "Where the asymmetry is near 1, Vzz's sign and axis say little."]}, "run_times": {"this_property": ["r²SCAN+rVV10 single point with electric field gradients (10 atoms, 120 k-points): 40 s on 4 vCPUs (Intel Xeon).", "r²SCAN+rVV10 single point (10 atoms, 120 k-points): 44 s on 4 vCPUs (Intel Xeon).", "Together these used 5.6 vCPU-minutes."]}}